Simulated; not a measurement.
{"title": "On bare monoclinic ZrO₂(-111), one Zr atom takes 2 OiPr", "sort": "removal by an acid", "process": "A model of a step in thermal atomic layer etching. Materials and reagents are varied systematically, so this pair needn't be a known or workable etch.", "surface": "bare monoclinic ZrO₂(-111). The reacting atom is one of the top Zr atoms, chosen for its low coordination. It starts with 6 O as neighbours.", "notation": "Each energy is that of its equation's right side less the left, so it's negative where energy is released. What isn't in square brackets is a gas. OiPr is isopropoxide.", "series": [{"series": "On oxides, a metal atom takes 2 OiPr", "what_changes": "the surface", "here": "bare monoclinic ZrO₂(-111)"}, {"series": "On bare monoclinic ZrO₂(-111), one Zr atom takes 2 of an anionic ligand", "what_changes": "the ligand", "here": "OiPr"}, {"series": "On bare monoclinic ZrO₂(-111), one Zr atom takes one OiPr after another", "what_changes": "their number", "here": 2}], "method": {"slab": "The slab was cut from the bulk crystal, with 3 trilayers, of which the lowest is held. Its back is bare and relaxed. For this record DFT relaxed all but the 36 held atoms of the slab's 108 (Zr₃₆O₇₂), in a periodic cell of 11.97 by 12.18 Å at 114° (1.33 nm²) that is 27.5 Å high.", "dft": "Plane-wave PAW DFT in our DFT code, with a cutoff of 570 eV (around which the plane waves fade out), the Γ point alone, Gaussian smearing of 0.02 eV and a dipole correction. Each gas is one molecule in a box, at the same cutoff. Structures were converged on r²SCAN+rVV10's own forces, to 0.03 eV/Å unless a doubt says otherwise, by our optimiser, in which a learned potential only chooses the next point. Each energy is then a single point with a search for lower electronic states, magnetic ones included. The values in HSE06-D3(BJ), rev-vdW-DF2, RPBE and ωB97M-V are such single points on r²SCAN+rVV10's structures, and not those methods' own minima or saddles. RPBE has no dispersion term, so can put a state that dispersion binds, as it does a large adsorbed molecule, far too high.", "search": "Each changed surface was searched with the potential PET-MAD-S 1.6, learned from r²SCAN without spin, with D3(BJ) added, in 432 to 720 relaxations from random starts, short hot dynamics, ligands placed anew, hops of anions and hops of protons. Only forms in which every ligand is whole and bonded to the reacting atom, and no other metal atom has moved by over 1.6 Å, were counted. Those counts include a deeper search, from new starts and with more moves of anions, for the surface with 1 OiPr on its Zr atom and 1 H on its O atoms and the surface with 2 OiPr on its Zr atom and 2 H on its O atoms. Molecules' shapes and spins were searched with the learned potential OrbMol-v2. DFT relaxed the lowest one or few of each, and its own lowest is given. A lower form may exist."}, "known_errors": ["This sort missed our check against whether acetylacetone etches oxide powders continuously, a little or not at all, which tests only an order. Over 9 cases, the energy of an atom's whole removal from one flat face in r²SCAN+rVV10 put 7 of 20 like pairs (35%) in the measured order, where the mark was 75% and chance gives 50%. So these energies alone don't tell which oxides an acid etches. No other acid was tested. Split afterwards, 4 of 6 pairs of one valence were right, but only 3 of the other 14. The likely reason is that these energies lack the entropy of the gas that is used up, and so favour a metal that takes more ligands.", "A search with twice the effort and another seed led DFT to a form of one of the changed surfaces over 0.1 eV lower in 11 of 46 repeated cases (by up to 1.33 eV). Those repeats were made without any deeper search. On halides, slabs with 1.5 to 2.1 times the atoms changed 12 cases' energies by 0.076 eV on average (2.1% of their mean size), and by at most 0.22. VASP, on the same structures and where it found the same total moments, changed 26 cases' energies by 0.035 eV on average (1.3% of their mean size), and by at most 0.18. A finer k-mesh changed 24 cases' energies by 0.007 eV on average (0.2% of their mean size), and by at most 0.08.", "With two or more ligands on the atom, one search alone can miss a far lower form. ", "Molecules and crystals passed our check of the changes between like cases, against measured or tabulated enthalpies, which include the vibrations that these energies lack. r²SCAN+rVV10's mean errors, with their shares of the enthalpies' mean size, were 0.17 eV (5%) for 19 sublimations of halides, 0.10 eV (9%) for 13 gaseous dimers and adducts, 0.31 eV (33%) for 9 gas reactions that each exchange two to four F for Cl (half of it from InF₃ alone) and 0.33 eV (35%) for 4 reactions that form gaseous acetylacetonates. In the first two groups its values mostly lie above the enthalpies. On r²SCAN+rVV10's structures the four shares were 4, 8, 50 and 52% in HSE06-D3(BJ); 11, 10, 39 and 46% in rev-vdW-DF2; 43, 42, 41 and 53% in RPBE; 4, 5, 35 and 24% in ωB97M-V.", "Energies are electronic ones, extrapolated to no smearing, with no zero-point, thermal or entropy terms and no spin–orbit coupling. They hold for this slab and coverage, and the slab's size wasn't varied for this case.", "These are differences between minima. No barrier was calculated, nor any decomposition of the ligands, and each gas is the one written molecule, though some would condense or form larger ones."], "values": [{"quantity": "energy to take up the last ligand from its acid", "definition": "[the surface with 1 OiPr on its Zr atom and 1 H on its O atoms] + iPrOH → [the surface with 2 OiPr on its Zr atom and 2 H on its O atoms]", "eV": {"r²SCAN+rVV10": -1.67, "HSE06-D3(BJ)": -1.65, "rev-vdW-DF2": -1.41, "RPBE": -0.09, "ωB97M-V": -1.79}, "agreement": "The 4 methods with dispersion agree on the sign, and span 0.38 eV, or 23% of r²SCAN+rVV10's value. RPBE, without dispersion, has the same sign as r²SCAN+rVV10."}], "notes": ["With 1 OiPr, a ligand is mainly bonded to a neighbouring Zr atom.", "With 2 OiPr, 1 of the surface's own O has changed site. That state's energy includes this, on which the methods can differ much.", "With 2 OiPr, a ligand is mainly bonded to a neighbouring Zr atom."], "states": {"about": "All of these are r²SCAN+rVV10's, unless a key names another method. An atom's number is its place in the cell, and a bonded neighbour is any atom within about 1.3 times the sum of the covalent radii. A slab's gap and edges are those of the whole thin slab at its k-points, surface states and underside included, so they aren't the material's own. The dipole is the whole cell's, and is positive where its positive end is on top. Numbers differ from state to state. Positions are those of the reacting atom, its ligands and their bonded neighbours, or of the atoms around a vacancy, with the vacuum along +z.", "each": [{"state": "the starting surface", "formula": "Zr₃₆O₇₂", "bonded_neighbours_Å": {"Zr99": "O106 1.98, O75 2.00, O96 2.13, O78 2.26, O105 2.27, O102 2.28"}, "bonds_that_tie_it_to_the_surface_Å": {"Zr99": [1.98, 2.0, 2.13, 2.26, 2.27, 2.28]}, "bader_charges_e": {"Zr99": 2.65}, "gap_eV": {"r²SCAN+rVV10": 4.17, "HSE06-D3(BJ)": 5.26}, "band_edges_from_the_vacuum_eV": {"r²SCAN+rVV10": {"highest_filled": -6.88, "lowest_empty": -2.71}, "HSE06-D3(BJ)": {"highest_filled": -7.57, "lowest_empty": -2.31}}, "dipole_e_Å": 0.0}, {"state": "the surface with 1 OiPr on its Zr atom and 1 H on its O atoms", "formula": "Zr₃₆C₃H₈O₇₃", "other_starts_relaxed_by_dft_lie_higher_by_eV": [0.03, 0.2, 0.24], "bonded_neighbours_Å": {"Zr99": "O75 2.04, O78 2.10, O96 2.17, O106 2.19, O105 2.19, O102 2.22, O109 2.65", "H120": "O106 0.96"}, "bonds_that_tie_it_to_the_surface_Å": {"Zr99": [2.04, 2.1, 2.17, 2.19, 2.19, 2.22]}, "ligands'_bonds_to_metal_atoms_Å": ["OiPr: O109–Zr84 2.54, O109–Zr89 2.15, O109–Zr99 2.65"], "rise_from_its_starting_place_Å": 0.0, "bader_charges_e": {"Zr99": 2.69, "O109": -1.25, "sum over the ligands": -0.7}, "gap_eV": {"r²SCAN+rVV10": 4.04, "HSE06-D3(BJ)": 5.16}, "dipole_e_Å": 0.35}, {"state": "the surface with 2 OiPr on its Zr atom and 2 H on its O atoms", "formula": "Zr₃₆C₆H₁₆O₇₄", "other_starts_relaxed_by_dft_lie_higher_by_eV": [0.02, 0.13, 0.48, 0.48, 0.54, 0.57], "bonded_neighbours_Å": {"Zr99": "O75 2.01, O78 2.10, O105 2.17, O102 2.19, O96 2.21, O122 2.21", "H109": "O107 0.96", "H121": "O106 0.96"}, "bonds_that_tie_it_to_the_surface_Å": {"Zr99": [2.01, 2.1, 2.17, 2.19, 2.21]}, "ligands'_bonds_to_metal_atoms_Å": ["OiPr: O110–Zr84 2.50, O110–Zr89 2.13, O110–Zr99 2.89", "OiPr: O122–Zr82 2.16, O122–Zr99 2.21"], "rise_from_its_starting_place_Å": -0.03, "bader_charges_e": {"Zr99": 2.67, "O110": -1.26, "O122": -1.26, "sum over the ligands": -1.4}, "gap_eV": {"r²SCAN+rVV10": 3.98, "HSE06-D3(BJ)": 5.11}, "band_edges_from_the_vacuum_eV": {"r²SCAN+rVV10": {"highest_filled": -5.83, "lowest_empty": -1.85}, "HSE06-D3(BJ)": {"highest_filled": -6.55, "lowest_empty": -1.45}}, "dipole_e_Å": 0.68}, {"state": "iPrOH", "formula": "C₃H₈O", "bonded_neighbours_Å": {"H1": "O2 0.96"}, "bader_charges_e": {"H1": 0.55, "O2": -1.11}}]}, "run_times": ["r²SCAN+rVV10 relaxation in our DFT code, with the learned potential PET-MAD choosing the steps, 12 runs (108 to 132 atoms): 32 to 285 s each on 16 vCPUs (AMD EPYC, Intel Xeon).", "r²SCAN+rVV10 single point in our DFT code, with a search for lower electronic states, 12 runs (108 to 132 atoms): 66 to 348 s each on 16 vCPUs (AMD EPYC, AMD EPYC 9755, Intel Xeon, Intel Xeon 6975P-C).", "search for low forms with the learned potential PET-MAD and D3(BJ), 5 runs (111 to 132 atoms): 1,052 to 3,594 s each on 16 vCPUs (AMD EPYC, Intel Xeon).", "search for low forms with the learned potential PET-MAD and D3(BJ), 2 runs (108 to 111 atoms): 1,792 to 2,085 s each on 32 vCPUs (AMD EPYC, Intel Xeon).", "rev-vdW-DF2 single point in our DFT code, with a search for lower electronic states, 3 runs (108 to 132 atoms): 32 to 106 s each on 16 vCPUs (AMD EPYC, AMD EPYC 9755).", "RPBE single point in our DFT code, with a search for lower electronic states, 3 runs (108 to 132 atoms): 24 to 129 s each on 16 vCPUs (AMD EPYC, Intel Xeon).", "HSE06-D3(BJ) single point in our DFT code, with a search for lower electronic states (108 atoms): 20 s on one H200.", "ωB97M-V single point in our DFT code, with a search for lower electronic states (108 atoms): 36 s on one H200.", "HSE06-D3(BJ) single point in our DFT code, with a search for lower electronic states (120 atoms): 23 s on one H100.", "ωB97M-V single point in our DFT code, with a search for lower electronic states, 2 runs (120 to 132 atoms): 50 to 56 s each on one H100.", "HSE06-D3(BJ) single point in our DFT code, with a search for lower electronic states (132 atoms): 512 s on 16 vCPUs (AMD EPYC).", "search for a molecule's low forms with the learned potential OrbMol-v2 (12 atoms): 19 s on 8 vCPUs (AMD EPYC).", "r²SCAN+rVV10 relaxation of a molecule in our DFT code, with the learned potential OrbMol-v2 choosing the steps (12 atoms): 18 s on 16 vCPUs (AMD EPYC).", "r²SCAN+rVV10 single point of a molecule in our DFT code, with a search for lower electronic states (12 atoms): 40 s on 8 vCPUs (AMD EPYC).", "rev-vdW-DF2 single point of a molecule in our DFT code, with a search for lower electronic states (12 atoms): 24 s on 8 vCPUs (AMD EPYC).", "RPBE single point of a molecule in our DFT code, with a search for lower electronic states (12 atoms): 14 s on 8 vCPUs (AMD EPYC).", "HSE06-D3(BJ) single point of a molecule in our DFT code, with a search for lower electronic states (12 atoms): 32 s on 8 vCPUs (AMD EPYC).", "a run of our DFT code that needed more memory (12 atoms): 41 s on 8 vCPUs (AMD EPYC).", "ωB97M-V single point of a molecule in our DFT code, with a search for lower electronic states (12 atoms): 16 s on one H200."]}